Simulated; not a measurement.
{"formula": "EuAl2Se2S2", "space_group": "Cccm", "property": "relaxed structure and formation energy", "method": {"name": "r²SCAN+rVV10", "program": "dft"}, "notes": ["A learned potential took the relaxation's first steps, and DFT finished it. No distortion of lower symmetry was looked for, except any that an order of spins or orbitals brings, so the crystal may be unstable against one.", "The hull is built from a list of measured and predicted phases of these elements, in the same method. Most of those were relaxed by a learned potential and then loosely by DFT, which in a few left the potential's cell as it was.", "Our list of phases has no other structure of this formula, so none was compared.", "r²SCAN can make the volume of a compound of divalent Eu 5% too small.", "r²SCAN+rVV10 can choose the wrong magnetic order, or give one to a crystal that really has none."], "caution": "Some of these results are doubtful; see the notes after them.", "structure": {"cell": {"a": 6.085, "b": 10.509, "c": 10.647}, "sites": [["Eu", "4a", 0, 0, 0.25], ["Al", "8l", 0.0076, 0.2621, 0], ["Se", "8k", 0.25, 0.25, 0.3303], ["S", "8l", 0.2302, 0.0871, 0]], "relaxed_in": "r²SCAN+rVV10", "before_relaxation": {"source": "a calculated one, made by putting other elements into a structure from the Materials Project or the Crystallography Open Database and relaxing it with the learned potential PET-OMat", "space_group": "Cccm", "cell": {"a": 6.133, "b": 10.739, "c": 10.771}, "sites": [["Eu", "4a", 0, 0, 0.25], ["Al", "8l", 0.0082, 0.2625, 0], ["Se", "8k", 0.25, 0.25, 0.3305], ["S", "8l", 0.228, 0.0895, 0]]}}, "values": {"formation_energy_eV_per_atom": -1.544, "energy_above_hull_meV_per_atom": 6, "cohesive_energy_eV_per_atom": 4.61, "band_gap_eV": 1.0, "gap_is_direct": false, "least_direct_gap_eV": 1.03, "density_g_per_cm3": 4.17, "volume_Å3_per_atom": 24.32, "magnetic_order": "ferromagnetic", "kind_of_order_is_decided_in_this_method": false, "net_moment_μB_per_formula_unit": 7.0, "dimensions_of_bonding": 3, "is_polar": false, "nearest_neighbours_Å": {"Al–S": 2.25, "Al–Se": 2.4, "Eu–S": 3.14}, "neighbours": {"Eu": "4 S at 3.14 Å and 4 Se at 3.15 Å", "Al": "2 S at 2.25 and 2.28 Å and 2 Se at 2.40 Å [AlS₂Se₂ tetrahedron, angles 98 to 120°]", "Se": "2 Al at 2.40 Å (82° apart) and 2 Eu at 3.15 Å", "S": "2 Al at 2.25 and 2.28 Å (82° apart) and 2 Eu at 3.14 Å"}, "shortest_distances_of_other_pairs_Å": {"Al–Al": 2.96, "Eu–Al": 3.83}, "lowest_mixture_of_other_formulas": [{"formula": "EuAl2S4", "space_group": "Cccm", "share_of_atoms": 0.5, "formation_energy_eV_per_atom": -1.665, "structure_is_from": "the Materials Project"}, {"formula": "EuAl2Se4", "space_group": "Cccm", "share_of_atoms": 0.5, "formation_energy_eV_per_atom": -1.434, "structure_is_from": "the Materials Project"}], "energy_above_that_mixture_meV_per_atom": 6}, "notes_on_the_results": {"notes": ["The lowest orders that were compared lie within 1 meV per magnetic atom of each other, so in this method the crystal would order only below about 10 K, if at all, unless other pairs of spins couple more strongly.", "Through its 4 Se and 4 S, Eu shares edges with 2 Eu and 4 Al, and corners with 4 Eu and 8 Al. Through its 2 Se and 2 S, Al shares edges with 2 Eu and 2 Al, and corners with 4 Eu.", "The formation energy is relative to distorted bcc Eu (antiferromagnetic in r²SCAN+rVV10), fcc Al, trigonal Se and orthorhombic S₈.", "The magnetic order is undecided, since the lowest states are too close to rank with confidence.", "The gap depends on the order: in r²SCAN+rVV10 and on the same k-points, another state, with opposed spins and no net moment, has a gap that is 0.19 eV wider.", "The band gap is indirect, from a point near k = (0.2, 1, 0) to Γ. Both edges of the gap belong to the majority spin. The least direct gap within one spin lies at Γ. r²SCAN puts europium's filled 4f states too high, so the real gap may be much wider than r²SCAN's. Here k is in the reciprocal axes of the conventional cell."], "on_the_method": {"known_error": "On compounds with a large volume per atom in our tests, it missed measured formation enthalpies by 0.06 eV per atom and volumes by 1.7% on average. Its competing phases and elements may have used any of our builds. Put on one zero, their energies agreed within 0.13 meV per atom in nine of ten, but about one magnetic run in fifty ended in another state."}}, "run_times": {"relaxation_and_ground_state": ["The learned potential PET-OMat, first guess at the structure, which DFT may not use (14 atoms): 9 s on 4 vCPUs (Intel Xeon).", "r²SCAN+rVV10 single point, 7 runs (spin-polarised): from 16 s (14 atoms, 16 k-points, light settings) to 43 s (14 atoms, 32 k-points) on 4 vCPUs (Intel Xeon), summing to 3.1 min.", "r²SCAN+rVV10 single point, 9 runs (spin-polarised): from 6 s (28 atoms, 12 k-points, light settings) to 1.8 min (28 atoms, 60 k-points) on 16 vCPUs, summing to 3.8 min.", "r²SCAN+rVV10 relaxation (14 atoms, 32 k-points, spin-polarised, 6 steps): 17 s on 16 vCPUs (Intel Xeon).", "r²SCAN+rVV10 single point with band energies, 2 runs (14 atoms, 120 k-points, spin-polarised): 17 s (bands at 11 k-points) and 45 s (bands at 57 k-points) on 16 vCPUs (Intel Xeon).", "Together these used 94 vCPU-minutes."]}}